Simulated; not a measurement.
{"formula": "K6BrF5", "space_group": "C2/m", "property": "effective masses", "method": {"name": "r²SCAN without spin–orbit coupling or phonons, as the bare bands' conductivity masses, averaged over each edge's carriers at 300 K", "program": "The DFT code and BoltzTraP2 26.3.1", "known_error": "We have no test on bands as narrow as its holes', whose masses depend strongly on the functional, and whose real carriers often hop as small polarons, while in our tests the electrons' masses of 12 semiconductors were 8% off HSE06's."}, "notes": ["A carrier's mass is the harmonic mean over directions.", "The distance to the next band is the least at one k-point, among the states within 0.1 eV of the edge.", "A density-of-states mass gives the effective density of states at 300 K, and can lie under the conductivity mass where a band isn't parabolic.", "The remaining notes are on the crystal's structure and ground state.", "The gap of a halide in r²SCAN is typically 25 to 35% too narrow, by our tests."], "values": {"electron_mass_mₑ": 0.52, "electron_masses_by_direction_mₑ": {"at 11° from [101]": 0.53, "across that direction": 0.52}, "electron_density_of_states_mass_mₑ": 0.52, "effective_density_of_conduction_states_at_300_K_per_cm3": 9.4e+18, "conduction_bottom_at": "Γ", "distance_to_the_next_conduction_band_eV": 2.46, "hole_mass_mₑ": 12, "hole_masses_by_direction_mₑ": {"at 13° from the normal to the ab plane": 6.6, "along b": 20, "at 13° from a": 20}, "hole_density_of_states_mass_mₑ": 9.9, "effective_density_of_valence_states_at_300_K_per_cm3": 7.8e+20, "valence_top_at": "Γ", "distance_to_the_next_valence_band_eV": 0.01}, "structure": {"cell": {"a": 6.871, "b": 11.816, "c": 6.814, "beta": 110.07}, "sites": [["K", "4i", 0.2701, 0, 0.7207], ["K", "8j", 0.2208, 0.3137, 0.7427], ["Br", "2a", 0, 0, 0], ["F", "2d", 0, 0.5, 0.5], ["F", "4g", 0, 0.3312, 0], ["F", "4h", 0, 0.1623, 0.5]], "relaxed_in": "r²SCAN", "starting_structure": "a calculated one from the Alexandria database"}, "ground_state": {"method": "r²SCAN", "program": "dft", "energy_above_hull_meV_per_atom": 63, "magnetic_order": "none"}, "run_times": {"this_property": ["r²SCAN single point with band energies, 5 runs (12 atoms, 36 k-points): from 7 s (bands at 68 k-points) to 16 s (bands at 320 k-points) on 16 vCPUs (Intel Xeon), summing to 62 s.", "BoltzTraP2, band interpolation and Boltzmann transport (12 atoms, 4 bands, 339 irreducible k-points): 4 s on 4 vCPUs (AMD EPYC).", "Together these used 17 vCPU-minutes."]}}